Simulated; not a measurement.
{"formula": "Ba3Au3In8", "space_group": "C2/m", "property": "Mössbauer parameters", "of": {"nucleus": "197Au"}, "method": {"name": "r²SCAN", "program": "dft", "known_error": "Those of linear gold(I) were 11 to 38% too small, and those of square-planar gold(III) up to 1.9 mm/s off, most of all where the measured one is near zero."}, "notes": ["Spin–orbit coupling is left out, which can move the gradients at and beside Au and In. In our tests it moved some heavy elements' by next to nothing, and Bi's in Bi₂Se₃ by over half.", "Where the asymmetry is near 1, the signs and Vzz's axis say little.", "The line was fitted to shifts from −1.47 to +2.45 mm/s, so one outside that range may be further off."], "caution": "Some of these results are doubtful; see the notes after them.", "structure": {"cell": {"a": 17.929, "b": 5.052, "c": 10.12, "beta": 123.86}, "sites": [["Ba", "2a", 0, 0, 0], ["Ba", "4i", 0.2879, 0, 0.2884], ["Au", "2c", 0, 0, 0.5], ["Au", "4i", 0.3491, 0, 0.998], ["In", "4i", 0.1386, 0, 0.4317], ["In", "4i", 0.1499, 0, 0.8672], ["In", "4i", 0.3443, 0, 0.7145], ["In", "4i", 0.4954, 0, 0.3228]], "relaxed_in": "r²SCAN", "starting_structure": "a calculated one from the Alexandria database"}, "values": {"sites": {"Au1": {"isomer_shift_mm_per_s": null, "quadrupole_splitting_mm_per_s": -0.83, "Vzz_1e21_V_per_m2": -7.82, "asymmetry": 0.16, "Vzz_axis": "at 27° to its shortest bond (to In)"}, "Au2": {"isomer_shift_mm_per_s": null, "quadrupole_splitting_mm_per_s": 1.11, "Vzz_1e21_V_per_m2": 9.19, "asymmetry": 0.93, "Vzz_axis": "towards a neighbouring In"}}}, "ground_state": {"method": "r²SCAN", "program": "dft", "energy_above_hull_meV_per_atom": 90, "magnetic_order": "none"}, "notes_on_the_results": {"notes": ["The parameters are for atoms at rest. Velocities are for the γ ray of 77.3 keV. The splitting has the sign of eQVzz, for the ground level's tabulated quadrupole moment Q of +547 mb (Stone, IAEA, INDC(NDS)-0833, 2021). A site's number counts its element's sites in the structure's order.", "At Au1 the isomer shift comes out as +2.29 mm/s.", "At Au1, a coarser mesh of k-points changes the quadrupole splitting by 0.06 mm/s.", "At Au2 the isomer shift comes out as +3.63 mm/s.", "By Löwdin's projections in the DFT code, Au1's d orbitals hold 9.63 electrons, and dxy + dx²−y² − (dxz + dyz)/2 − dz² is +0.01, with z along the axis of Vzz; Au2's d orbitals hold 9.63 electrons, and dxy + dx²−y² − (dxz + dyz)/2 − dz² is −0.03, with z along the axis of Vzz. These counts move charge from anions to cations, so they compare only between sites with like neighbours, and to about 0.03 electron. A positive imbalance makes Vzz more positive, but uneven p orbitals, which aren't counted, often outweigh it.", "The isomer shift is against a source in Pt, from the density at the nucleus by a straight line that is fitted to the measured shifts of 12 sites. It misses those by nearly a fifth of their range, so the shift isn't given as a value."]}, "run_times": {"this_property": ["r²SCAN single point with electric field gradients (14 atoms, 540 k-points): 76 s on 16 vCPUs (Intel Xeon).", "r²SCAN single point with electric field gradients on a coarser k-mesh as a check (14 atoms, 240 k-points): 2.3 min on 4 vCPUs (Intel Xeon).", "r²SCAN single point (14 atoms, 240 k-points): 28 s on 16 vCPUs (Intel Xeon).", "Together these used 37 vCPU-minutes."]}}